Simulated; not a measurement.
{"formula": "ScHf2Ni4Si4", "space_group": "Immm", "property": "relaxed structure and formation energy", "method": {"name": "r²SCAN", "program": "dft", "known_error": "On alloys and other crystals with few anions or none in our tests, it missed measured formation enthalpies by 0.05 eV per atom and volumes by 1.5% on average. Its competing phases and elements may have used any of our builds. Put on one zero, their energies agreed within 0.13 meV per atom in nine of ten, but about one magnetic run in fifty ended in another state."}, "notes": ["A learned potential took the relaxation's first steps, and DFT finished it. No distortion of lower symmetry was looked for, except any that an order of spins or orbitals brings, so the crystal may be unstable against one.", "The values with spin–orbit coupling rest on a further run, with no atom moved. All the others leave it out.", "The hull is built from a list of measured and predicted phases of these elements, in the same method. Most of those were relaxed by a learned potential and then loosely by DFT, which in a few left the potential's cell as it was.", "In our tests the cohesive energies of 22 transition metals missed by 0.4 eV per atom on average, and a compound carries its elements' errors in proportion.", "The states at the Fermi level are averaged over about 0.1 eV.", "A label such as Si1 counts that element's sites, in the structure's order.", "Our list of phases has no other structure of this formula, so none was compared."], "values": {"formation_energy_eV_per_atom": -0.876, "energy_above_hull_meV_per_atom": 0, "cohesive_energy_eV_per_atom": 5.79, "band_gap_eV": 0.0, "states_at_fermi_level_per_eV_per_atom": 0.57, "unenhanced_sommerfeld_coefficient_mJ_per_K2_per_mol_of_atoms": 1.33, "density_g_per_cm3": 8.09, "volume_Å3_per_atom": 13.98, "magnetic_order": "none", "formation_energy_with_spin_orbit_eV_per_atom": -0.876, "band_gap_with_spin_orbit_eV": 0.0, "states_at_fermi_level_with_spin_orbit_per_eV_per_atom": 0.57, "dimensions_of_bonding": 3, "is_polar": false, "nearest_neighbours_Å": {"Ni–Si": 2.33, "Sc–Si": 2.71, "Hf–Si": 2.77}, "neighbours": {"Sc": "6 Si (2 at 2.71 and 4 at 2.74 Å), 8 Ni at 3.20 Å and 4 Hf at 3.56 Å", "Hf": "6 Si (2 at 2.77 and 4 at 2.78 Å), 6 Ni (4 at 2.78 and 2 at 2.79 Å), 1 Hf at 3.18 Å and 2 Sc at 3.56 Å [2 more Si at 3.38 Å]", "Ni": "4 Si (1 at 2.33 and 3 at 2.35 Å), 3 Ni (1 at 2.54 and 2 at 2.73 Å), 3 Hf (2 at 2.78 and 1 at 2.79 Å) and 2 Sc at 3.20 Å", "Si1": "2 Ni at 2.33 Å, 1 Si at 2.45 Å, 2 Sc at 2.74 Å and 4 Hf at 2.78 Å", "Si2": "6 Ni at 2.35 Å, 1 Sc at 2.71 Å and 2 Hf at 2.77 Å"}, "shortest_distances_of_other_pairs_Å": {"Sc–Sc": 3.83}, "lowest_mixture_of_other_formulas": [{"formula": "Hf3Ni4Si4", "space_group": "Immm", "share_of_atoms": 0.667, "formation_energy_eV_per_atom": -0.873, "structure_is_by_analogy": true}, {"formula": "Sc3Ni4Si4", "space_group": "Immm", "share_of_atoms": 0.333, "formation_energy_eV_per_atom": -0.863, "structure_is_from": "the Materials Project"}], "energy_above_that_mixture_meV_per_atom": -6}, "structure": {"cell": {"a": 3.829, "b": 6.375, "c": 12.598}, "sites": [["Sc", "2a", 0, 0, 0], ["Hf", "4j", 0.5, 0, 0.3737], ["Ni", "8l", 0, 0.3004, 0.323], ["Si", "4h", 0, 0.1924, 0.5], ["Si", "4i", 0, 0, 0.2153]], "relaxed_in": "r²SCAN", "before_relaxation": {"source": "a calculated one from the Open Quantum Materials Database", "space_group": "Immm", "cell": {"a": 3.842, "b": 6.399, "c": 12.668}, "sites": [["Sc", "2a", 0, 0, 0], ["Hf", "4j", 0.5, 0, 0.374], ["Ni", "8l", 0, 0.3003, 0.3239], ["Si", "4h", 0, 0.1921, 0.5], ["Si", "4i", 0, 0, 0.215]]}}, "notes_on_the_results": {"notes": ["The formation energy is relative to hcp Sc (ferromagnetic in r²SCAN, unlike the real metal; the moments lower that metal by about 40 meV per Sc atom), hcp Hf, ferromagnetic fcc Ni and diamond Si.", "The relaxed crystal is itself among the listed phases, one from OQMD.", "No lower state came from starting with parallel or opposed spins."]}, "run_times": {"relaxation_and_ground_state": ["The learned potential PET-OMat, first guess at the structure, which DFT may not use (11 atoms): 10 s on 4 vCPUs (AMD EPYC).", "r²SCAN single point, 8 runs (11 atoms): from 10 s (192 k-points, light settings) to 25 s (192 k-points, spin-polarised, light settings) on 4 vCPUs (AMD EPYC), summing to 2.6 min.", "r²SCAN single point, 3 runs (spin-polarised, light settings): from 12 s (11 atoms, 192 k-points) to 19 s (22 atoms, 96 k-points) on 16 vCPUs (AMD EPYC), summing to 47 s.", "r²SCAN relaxation (11 atoms, 240 k-points, 6 steps): 11 s on 16 vCPUs (AMD EPYC).", "r²SCAN single point with band energies (11 atoms, 288 k-points, bands at 249 k-points): 15 s on 16 vCPUs (AMD EPYC).", "r²SCAN single point with density of states (11 atoms, 135 k-points, 1,080-point k-mesh for the density of states): 11 s on 16 vCPUs (AMD EPYC).", "r²SCAN+SOC single point with density of states (11 atoms, 135 k-points, 1,080-point k-mesh for the density of states): 29 s on 16 vCPUs (AMD EPYC).", "Together these used 41 vCPU-minutes."]}}